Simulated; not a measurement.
{"formula": "PdGe", "space_group": "Pnma", "property": "orbital make-up of the electronic states", "method": {"name": "r²SCAN, with Löwdin's projections of the states", "program": "our DFT code", "known_error": "In our tests on 61 crystals, our DFT code and VASP agreed within 0.05 eV on a centre and 1 point on a share nine times in ten, but another choice of orbitals often changes a share by 10 to 60% of itself, and typically moves a centre by 0.1 eV, or by 0.3 for an early metal's d and 0.7 for a metal's p."}, "notes": ["Our DFT code projects the states on free atoms' orbitals, made orthogonal by Löwdin's method, and our own script averages over energy, so counts and shares are approximate.", "A shell's centre is the mean energy of the middle 80% of its filled states, over all its element's atoms, and its marks are the means around their 10% and 90% points. Its count includes its share of the bonds, so a formally empty shell has one too.", "Energies are from the Fermi level, and states are counted down to −12 eV, or −17 for Ge 4s and Ge 4p. A shell may have gaps between its marks, so its centre is a mean and needn't be a level. Weight in a distant band can pull a mark far out, and the centre too.", "Densities of states are of both spins, and are converged to about 5%, except beside narrow peaks and in dips. Those at the Fermi level are averaged over about 0.1 eV, so beside a steep edge they take in its tail.", "The rest of the states lies in shells that aren't named, such as most elements' outer s, or in no orbital, as between the atoms. Most metals' empty p shells aren't projected on, so their neighbours' counts and shares take in part of that weight."], "values": {"filled_shells": {"Pd 4d": {"electrons_per_atom": 9.2, "centre_eV": -4.02, "lower_mark_eV": -5.9, "upper_mark_eV": -2.3}, "Ge 4s": {"electrons_per_atom": 1.5, "centre_eV": -8.95, "lower_mark_eV": -11.3, "upper_mark_eV": -2.4}, "Ge 4p": {"electrons_per_atom": 2.6, "centre_eV": -3.96, "lower_mark_eV": -7.4, "upper_mark_eV": -1.0}}, "states_at_the_fermi_level_per_eV_per_atom": 0.26, "mean_states_per_eV_per_atom_in_ranges_from_the_fermi_level": {"−1.5 to 0 eV": 0.32, "−0.3 to 0 eV": 0.26, "0 to 0.3 eV": 0.29, "0 to 1.5 eV": 0.35}, "shares_at_the_fermi_level_percent": {"Ge 4p": 48, "Pd 4d": 33, "Ge 4s": 14, "the rest": 5}, "states_at_the_fermi_level_per_eV_per_atom_of_its_element": {"Pd 4d": 0.17, "Ge 4s": 0.073, "Ge 4p": 0.25}}, "structure": {"cell": {"a": 5.788, "b": 3.546, "c": 6.291}, "sites": [["Pd", "4c", 0.003, 0.25, 0.1913], ["Ge", "4c", 0.1857, 0.25, 0.5771]], "relaxed_in": "r²SCAN", "starting_structure": "a measured one from the Crystallography Open Database"}, "ground_state": {"method": "r²SCAN", "program": "our DFT code", "energy_above_hull_meV_per_atom": 0, "magnetic_order": "none"}, "notes_on_the_results": {"notes": ["Within 1.5 eV of the Fermi level the density of states, per eV and atom and averaged over about 0.1 eV, is highest (0.47) at the lower end of that range. Within 1.5 eV of the Fermi level it is lowest (0.24) at −0.45 eV."]}, "run_times": {"this_property": ["Our DFT code, r²SCAN single point with density of states (8 atoms, 360 k-points, 2,508-point k-mesh for the density of states): 27 s on 16 vCPUs (Intel Xeon)."]}}